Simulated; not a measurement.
{"series": "ZrCp2Cl2* → Zr(cyclo[CCHCHCHCH])CpCl2* + H* (Cp is cyclopentadienyl, C5H5), on the clean faces of conductors", "what_changes": "the face", "about": "These values are gathered from the members' own records, and the series may have further members that aren't given here. A pair of members is compared in the methods that have both. The methods disagree on it if two put it in opposite orders, each by more than any stated margin, and it's otherwise too close to tell if one is within that margin. Signs are counted likewise. A percentage is null where the mean size is within the margin. Agreement between methods doesn't show that they're right.", "quantities": [{"quantity": "the reaction's energy, in eV", "methods_and_checks": ["Plane-wave PAW DFT. rev-vdW-DF2 made the structures and vibrations, from starts that learned potentials proposed, and r²SCAN+rVV10, optB88-vdW and RPBE are single points on those structures. optB88-vdW is close kin to rev-vdW-DF2, so their agreement shows little, and RPBE has no dispersion, so it binds large fragments too weakly. A star marks what is adsorbed. Each fragment is alone in its cell on a clean face, where a film that grows is crowded and rough. Energies are electronic, with no zero-point energy unless they say so. Against 9 binding energies of H, O and small molecules on Ru, Rh and Ir, derived from measurements, the mean absolute error was 0.33 eV (29% of the mean size) in rev-vdW-DF2, 0.49 (43%) in r²SCAN+rVV10, 0.33 (29%) in optB88-vdW and 0.29 (25%) in RPBE. In rev-vdW-DF2, all of them were too strong. RPBE's error is mostly that of NH₃ and two alkanes, which it binds too weakly or not at all. In rev-vdW-DF2, 7 differences between them of over 0.2 eV (0.61 on average) were 25% off, and 100% had the right sign. So rev-vdW-DF2 missed our pass mark (0.2 eV and 25%, with differences under 50% off and 85% right in sign). Trends between faces are barely tested. No measured case had a halogen, a precursor or a large ligand, or was on Mo or a compound. In all 26 whole reactions that were checked against tabulated enthalpies (of metal halides, carbonyls and RuO₄), all four methods put the way from the gaseous precursor to the film too far uphill, by a mean 1.6 to 1.9 eV a molecule (47% to 57% of the mean size). Their spread doesn't show this error, and how it's shared among the steps is unknown."], "members": [{"member": "D0₂₃-ZrAl₃(110)", "note": "ZrCp2Cl2* is taken as it lands from the gas, with no full bond from its Zr to the slab. A form with one may be much lower, and may be the one in which it lands on another face.", "rev-vdW-DF2": -0.28, "r²SCAN+rVV10": -0.26, "optB88-vdW": -0.25, "RPBE": 0.44}, {"member": "ZrSi₂(021)", "rev-vdW-DF2": -0.93, "r²SCAN+rVV10": -1.09, "optB88-vdW": -0.86, "RPBE": -0.77}], "agreement": {"margin": 0.05, "all methods but RPBE": {"on_each_member's_sign": {"agree": 2, "disagree": 0}, "on_each_pair's_order": {"agree": 1, "disagree": 0}}, "all methods": {"on_each_member's_sign": {"agree": 1, "disagree": 1}, "on_each_pair's_order": {"agree": 1, "disagree": 0}}, "r²SCAN+rVV10 against rev-vdW-DF2": {"on_each_member's_sign": {"agree": 2, "disagree": 0}, "on_each_pair's_order": {"agree": 1, "disagree": 0}, "mean_difference": -0.07, "mean_absolute_difference_as_percent_of_the_mean_size": 14.9, "mean_absolute_difference_in_changes_between_members_as_percent_of_their_mean_size": 27.7}, "optB88-vdW against rev-vdW-DF2": {"on_each_member's_sign": {"agree": 2, "disagree": 0}, "on_each_pair's_order": {"agree": 1, "disagree": 0}, "mean_difference": 0.05, "mean_absolute_difference_as_percent_of_the_mean_size": 8.3, "mean_absolute_difference_in_changes_between_members_as_percent_of_their_mean_size": 6.2}, "RPBE against rev-vdW-DF2": {"on_each_member's_sign": {"agree": 1, "disagree": 1}, "on_each_pair's_order": {"agree": 1, "disagree": 0}, "mean_difference": 0.44, "mean_absolute_difference_as_percent_of_the_mean_size": 72.7, "mean_absolute_difference_in_changes_between_members_as_percent_of_their_mean_size": 86.2}}}, {"quantity": "the barrier, as the rise from the reactants to the highest of them, the top and the products, in eV", "methods_and_checks": ["Plane-wave PAW DFT. rev-vdW-DF2 made the structures and vibrations, from starts that learned potentials proposed, and r²SCAN+rVV10, optB88-vdW and RPBE are single points on those structures. optB88-vdW is close kin to rev-vdW-DF2, so their agreement shows little, and RPBE has no dispersion, so it binds large fragments too weakly. A star marks what is adsorbed. Each fragment is alone in its cell on a clean face, where a film that grows is crowded and rough. Energies are electronic, with no zero-point energy unless they say so. Against 15 barriers of small molecules on Ru, Rh, Ir and NiAl, derived from measurements (three are those of functionals that match molecular beams, one of them RPBE), the mean absolute error was 0.41 eV (46% of the mean size) in rev-vdW-DF2, 0.50 (55%) in r²SCAN+rVV10, 0.35 (39%) in optB88-vdW and 0.16 (18%) in RPBE. On average rev-vdW-DF2 put the 7 from the gas 0.56 eV (77%) too low, the 5 splittings on the surface 0.29 eV (31%) too low and the 3 recombinations 0.28 eV (22%) too high. In rev-vdW-DF2, 29 differences between them of over 0.2 eV (0.87 on average) were 58% off, and 86% had the right sign. So rev-vdW-DF2 missed our pass mark (0.2 eV and 25%, with differences under 50% off and 85% right in sign). RPBE met it. Trends between faces are barely tested. No measured case had a halogen, a precursor or a large ligand, or was on Mo or a silicide. In all 26 whole reactions that were checked against tabulated enthalpies (of metal halides, carbonyls and RuO₄), all four methods put the way from the gaseous precursor to the film too far uphill, by a mean 1.6 to 1.9 eV a molecule (47% to 57% of the mean size). Their spread doesn't show this error, and how it's shared among the steps is unknown."], "members": [{"member": "D0₂₃-ZrAl₃(110)", "note": "ZrCp2Cl2* is taken as it lands from the gas, with no full bond from its Zr to the slab. A form with one may be much lower, and may be the one in which it lands on another face.", "rev-vdW-DF2": 0.83, "r²SCAN+rVV10": 0.89, "optB88-vdW": 0.88, "RPBE": 1.16}, {"member": "ZrSi₂(021)", "rev-vdW-DF2": 1.11, "r²SCAN+rVV10": 1.17, "optB88-vdW": 1.2, "RPBE": 1.25}], "agreement": {"margin": 0.05, "all methods but RPBE": {"on_each_member's_sign": {"agree": 2, "disagree": 0}, "on_each_pair's_order": {"agree": 1, "disagree": 0}}, "all methods": {"on_each_member's_sign": {"agree": 2, "disagree": 0}, "on_each_pair's_order": {"agree": 1, "disagree": 0}}, "r²SCAN+rVV10 against rev-vdW-DF2": {"on_each_member's_sign": {"agree": 2, "disagree": 0}, "on_each_pair's_order": {"agree": 1, "disagree": 0}, "mean_difference": 0.06, "mean_absolute_difference_as_percent_of_the_mean_size": 6.2, "mean_absolute_difference_in_changes_between_members_as_percent_of_their_mean_size": 0.0}, "optB88-vdW against rev-vdW-DF2": {"on_each_member's_sign": {"agree": 2, "disagree": 0}, "on_each_pair's_order": {"agree": 1, "disagree": 0}, "mean_difference": 0.07, "mean_absolute_difference_as_percent_of_the_mean_size": 7.2, "mean_absolute_difference_in_changes_between_members_as_percent_of_their_mean_size": 14.3}, "RPBE against rev-vdW-DF2": {"on_each_member's_sign": {"agree": 2, "disagree": 0}, "on_each_pair's_order": {"agree": 1, "disagree": 0}, "mean_difference": 0.235, "mean_absolute_difference_as_percent_of_the_mean_size": 24.2, "mean_absolute_difference_in_changes_between_members_as_percent_of_their_mean_size": 67.9}}}]}